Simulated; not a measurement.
{"series": "A molecule breaks one of a surface atom's bonds (the proton's relay: none; the surface: Si(100)-(2×1), with one F on each dimer atom; the site: 1; the bond: to *Si (a back bond); the atom's end groups: F; the atom's bonds to the solid: 3; the O atoms in its back bonds: 1)", "what_changes": "the etchant", "about": "These values are gathered from the members' own records, and the series may have further members that aren't given here. A pair of members is compared in the methods that have both. The methods disagree on it if two put it in opposite orders, each by more than any stated margin, and it's otherwise too close to tell if one is within that margin. Signs are counted likewise. A percentage is null where the mean size is within the margin. Agreement between methods doesn't show that they're right.", "quantities": [{"quantity": "the reaction energy, in eV", "methods_and_checks": [{"for": ["F₂"], "about": "Plane-wave PAW DFT on slabs in VASP 6.6.1, with no zero-point terms. A learned potential proposed the structures, r²SCAN+rVV10 converged them, and any other method is a single point on those. Where 17 saddles from the same search were set against experiments, mostly for small molecules on silicon and metals, r²SCAN+rVV10's energy from the gas was off by 0.38 eV on average (70% of their mean size), and too low in 16. Against seven measured activation energies of eliminations from silanes, halodisilanes and germanes in the gas, r²SCAN+rVV10 with zero-point terms was off by 0.18 eV on average (8%), and missed our mark on the changes between like reactions (0.28 eV off, or about 100% of their mean size). On those molecules ωB97M-V (7%) and CCSD(T) (5%) met our marks. The highest step of one atom's removal didn't predict the measured activation energies of eight whole etches of Si and SiO₂, and missed our mark. Three of those, all by halogens or their atoms, had a stage for which no path to a stable product was found, and the other five were off by 0.8 eV on average (about 80%). These checks, and any counts of repeated searches, are from calculations in our DFT code, another code. The quickest 26 of 28 steps that were searched afresh in both codes had the same sort of outcome, though in one a search found only a part of the path. Their r²SCAN+rVV10 barriers and other energies differed by a mean 0.018 eV (under 2%), and by at most 0.05 eV but for two reaction energies (0.13 and 0.28 eV), whose searches probably found different products. The other 2 weren't compared. RPBE has no dispersion term, so can put a state that dispersion binds, as it does a large adsorbed molecule, far too high. The methods' agreement is therefore also counted without it."}, {"for": ["HF"], "about": "Plane-wave PAW DFT on slabs in VASP 6.6.1, with no zero-point terms. A learned potential proposed the structures, r²SCAN+rVV10 converged them, and any other method is a single point on those. Where 17 saddles from the same search were set against experiments, mostly for small molecules on silicon and metals, r²SCAN+rVV10's energy from the gas was off by 0.38 eV on average (70% of their mean size), and too low in 16. Against seven measured activation energies of eliminations from silanes, halodisilanes and germanes in the gas, r²SCAN+rVV10 with zero-point terms was off by 0.18 eV on average (8%), and missed our mark on the changes between like reactions (0.28 eV off, or about 100% of their mean size). On those molecules ωB97M-V (7%) and CCSD(T) (5%) met our marks. The highest step of one atom's removal didn't predict the measured activation energies of eight whole etches of Si and SiO₂, and missed our mark. Three of those, all by halogens or their atoms, had a stage for which no path to a stable product was found, and the other five were off by 0.8 eV on average (about 80%). These checks, and any counts of repeated searches, are from calculations in our DFT code, another code. The quickest 26 of 28 steps that were searched afresh in both codes had the same sort of outcome, though in one a search found only a part of the path. Their r²SCAN+rVV10 barriers and other energies differed by a mean 0.018 eV (under 2%), and by at most 0.05 eV but for two reaction energies (0.13 and 0.28 eV), whose searches probably found different products. The other 2 weren't compared. RPBE has no dispersion term, so can put a state that dispersion binds, as it does a large adsorbed molecule, far too high. The methods' agreement is therefore also counted without it. A value “on a cluster” is a hybrid's on the slab, corrected to the named method on a cluster that is cut from it, and so isn't independent of that hybrid's."}], "members": [{"member": "F₂", "note": "Its own record lists a doubt. A search for the etchant's first reaction there has a record of its own.", "r²SCAN+rVV10": -7.83, "HSE06-D3(BJ)": -7.51, "rev-vdW-DF2": -7.36, "RPBE": -6.75}, {"member": "HF", "r²SCAN+rVV10": -1.49, "HSE06-D3(BJ)": -1.25, "rev-vdW-DF2": -1.29, "RPBE": -0.93, "ωB97M-V on a cluster": -1.47}], "agreement": {"margin": 0.03, "all methods but RPBE and ωB97M-V on a cluster": {"on_each_member's_sign": {"agree": 2, "disagree": 0}, "on_each_pair's_order": {"agree": 1, "disagree": 0}}, "all methods": {"on_each_member's_sign": {"agree": 2, "disagree": 0}, "on_each_pair's_order": {"agree": 1, "disagree": 0}}, "HSE06-D3(BJ) against r²SCAN+rVV10": {"on_each_member's_sign": {"agree": 2, "disagree": 0}, "on_each_pair's_order": {"agree": 1, "disagree": 0}, "mean_difference": 0.28, "mean_absolute_difference_as_percent_of_the_mean_size": 6.0, "mean_absolute_difference_in_changes_between_members_as_percent_of_their_mean_size": 1.3}, "rev-vdW-DF2 against r²SCAN+rVV10": {"on_each_member's_sign": {"agree": 2, "disagree": 0}, "on_each_pair's_order": {"agree": 1, "disagree": 0}, "mean_difference": 0.335, "mean_absolute_difference_as_percent_of_the_mean_size": 7.2, "mean_absolute_difference_in_changes_between_members_as_percent_of_their_mean_size": 4.3}, "RPBE against r²SCAN+rVV10": {"on_each_member's_sign": {"agree": 2, "disagree": 0}, "on_each_pair's_order": {"agree": 1, "disagree": 0}, "mean_difference": 0.82, "mean_absolute_difference_as_percent_of_the_mean_size": 17.6, "mean_absolute_difference_in_changes_between_members_as_percent_of_their_mean_size": 8.2}}}]}